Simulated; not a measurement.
{"material": "amorphous Hf₂Nd₂O₇ on 4H-SiC", "family": "amorphous insulators on GaN and silicon carbide", "design": {"channel": "4H-SiC", "host": "Nd", "guest": "Hf", "share": 0.5, "nitrogen": 0}, "what": "one periodic stack of amorphous Hf₂Nd₂O₇ and 4H-SiC(0001), with two interfaces", "formula": "Hf16Nd16C120H24O68Si120", "method": "Quenched from the melt with the learned potential PET-MAD, and partly relaxed in r²SCAN (our DFT code) with the channel's inner planes held. The barriers use this stack's line-up, HSE06 edges for the channel, and dielectric-dependent PBE0 edges for the vibrating glass. The channel is two mirrored halves, whose backs are capped with hydrogen and face each other across a gap.", "check_against_measurements": {"summary": "Barriers for holes were compared with 18 photoemission values from three groups, mostly of simple oxides on GaN. A change of insulator within one group's values was 0.63 eV off, against 1.03 eV for predicting no change, but among the metal oxides alone it was hardly better than predicting no change. Barriers for electrons failed the same check (1.6 eV off, no better than no change), and oxynitrides, the interface's own dipole and the other properties are unchecked.", "properties": {"barrier for holes": {"bar": "missed, with an error in a change of 0.63 eV, where 0.5 was allowed and predicting no change gives 1.03", "least_change_taken_as_resolved": "0.65 eV"}}, "failed": {"barrier for electrons": "an error in a change of 1.63 eV, against a bar of 0.50 and 1.60 for predicting no change"}}, "known_limit": "Against 12 measured cases on GaN and SiC, ten of this method's conduction edges were within about 0.8 eV, as often high as low. MgO's was about 3 eV too low, and that of an oxide of Al and Ti 1.5 eV too high. So a change in the barrier for electrons between insulators was no better than predicting none. Where our DFT code holds a lanthanide's 4f shell in the core, it uses pslibrary's PAW files with an added f projector. That projector was set by agreement with VASP, so a repeat in VASP isn't wholly independent.", "caveats": ["The learned potential treated Nd as La. DFT has Nd with its 4f shell in the core, so the edges leave out any 4f levels.", "By our own rule, a cell is partly crystallised if its cations' strongest Bragg peak is over half a perfect crystal's. Glassy ones have 0.15 to 0.4 of it, and some lie between.", "The hybrid's gaps of these glasses can miss those of real films by about 2 eV either way. Silica's is 9.9 eV against a measured 8.9 (Afanas'ev and Stesmans, 2000), and MgO's barriers on GaN are 2.3 eV for holes and 0.1 for electrons, against a measured 1.2 and 2.8 (Supardan and colleagues, 2019)."], "against_photoemission": "This very pair wasn't compared. In the check's Al₂Hf₂O₇ on 4H-SiC, the insulator's conduction edge over the channel's valence edge is 0.24 eV below one group's measured value, and the barrier for holes is 1.01 eV above one group's measured value. In the check's HfO₂ on 4H-SiC, the insulator's conduction edge over the channel's valence edge is 0.23 eV above one group's measured value, and the barrier for holes is 0.57 eV above one group's measured value. This design may miss by another amount.", "quench_ps": 13.8, "partly_crystallised": false, "strongest_bragg_peak_of_the_cations": 0.369, "barriers_ev": {"electrons": 0.28, "holes": 2.233}, "r2scan_gap_at_one_k_point_ev": 2.076, "largest_force_left_ev_angstrom": 0.822, "structure_from_learned_potential": {"lattice_angstrom": [[9.228, 5.328, 0.0], [-9.228, 5.328, 0.0], [0.0, 0.0, 44.625]], "sites_fractional": [["Si", 0.9981, 0.5041, 0.6127], ["Si", 0.1638, 0.833, 0.6139], ["Si", 0.0016, 0.0071, 0.6137], ["Si", 0.1663, 0.338, 0.6146], ["Si", 0.3323, 0.6683, 0.613], ["Si", 0.3319, 0.1653, 0.6139], ["Si", 0.4972, 0.4994, 0.6129], ["Si", 0.6641, 0.8343, 0.6155], ["Si", 0.4978, 0.9997, 0.6136], ["Si", 0.6632, 0.3338, 0.6134], ["Si", 0.8333, 0.6708, 0.613], ["Si", 0.8345, 0.1727, 0.6158], ["C", 0.1663, 0.6694, 0.5995], ["C", 0.3314, 0.9995, 0.5999], ["C", 0.1689, 0.1716, 0.6001], ["C", 0.3328, 0.5017, 0.5995], ["C", 0.5004, 0.8354, 0.5999], ["C", 0.4967, 0.3326, 0.5997], ["C", 0.6651, 0.6687, 0.6003], ["C", 0.8308, 0.0023, 0.6013], ["C", 0.6655, 0.1676, 0.6008], ["C", 0.8298, 0.502, 0.5994], ["C", 0.9996, 0.8366, 0.6001], ["C", 0.9993, 0.3358, 0.6001], ["Si", 0.1668, 0.6673, 0.5574], ["Si", 0.3329, 0.9998, 0.5576], ["Si", 0.1673, 0.1678, 0.5578], ["Si", 0.3329, 0.4999, 0.5574], ["Si", 0.5005, 0.8339, 0.5577], ["Si", 0.4991, 0.3329, 0.5575], ["Si", 0.6664, 0.6673, 0.5577], ["Si", 0.8324, 0.0004, 0.5583], ["Si", 0.6668, 0.1667, 0.558], ["Si", 0.8325, 0.5002, 0.5574], ["Si", 1.0, 0.8338, 0.5576], ["Si", 0.9998, 0.3332, 0.5579], ["C", 0.1667, 0.5, 0.5437], ["C", 0.3333, 0.8333, 0.5437], ["C", 0.1667, 1.0, 0.5437], ["C", 0.3333, 0.3333, 0.5437], ["C", 0.5, 0.6667, 0.5437], ["C", 0.5, 0.1667, 0.5437], ["C", 0.6667, 0.5, 0.5437], ["C", 0.8333, 0.8333, 0.5437], ["C", 0.6667, 1.0, 0.5437], ["C", 0.8333, 0.3333, 0.5437], ["C", 0.0, 0.6667, 0.5437], ["C", 0.0, 0.1667, 0.5437], ["Si", 0.1667, 0.5, 0.5013], ["Si", 0.3333, 0.8333, 0.5013], ["Si", 0.1667, 1.0, 0.5013], ["Si", 0.3333, 0.3333, 0.5013], ["Si", 0.5, 0.6667, 0.5013], ["Si", 0.5, 0.1667, 0.5013], ["Si", 0.6667, 0.5, 0.5013], ["Si", 0.8333, 0.8333, 0.5013], ["Si", 0.6667, 1.0, 0.5013], ["Si", 0.8333, 0.3333, 0.5013], ["Si", 0.0, 0.6667, 0.5013], ["Si", 0.0, 0.1667, 0.5013], ["C", 0.1667, 0.6667, 0.4871], ["C", 0.3333, 0.0, 0.4871], ["C", 0.1667, 0.1667, 0.4871], ["C", 0.3333, 0.5, 0.4871], ["C", 0.5, 0.8333, 0.4871], ["C", 0.5, 0.3333, 0.4871], ["C", 0.6667, 0.6667, 0.4871], ["C", 0.8333, 0.0, 0.4871], ["C", 0.6667, 0.1667, 0.4871], ["C", 0.8333, 0.5, 0.4871], ["C", 0.0, 0.8333, 0.4871], ["C", 0.0, 0.3333, 0.4871], ["Si", 0.1667, 0.6667, 0.4448], ["Si", 0.3333, 0.0, 0.4448], ["Si", 0.1667, 0.1667, 0.4448], ["Si", 0.3333, 0.5, 0.4448], ["Si", 0.5, 0.8333, 0.4448], ["Si", 0.5, 0.3333, 0.4448], ["Si", 0.6667, 0.6667, 0.4448], ["Si", 0.8333, 0.0, 0.4448], ["Si", 0.6667, 0.1667, 0.4448], ["Si", 0.8333, 0.5, 0.4448], ["Si", 0.0, 0.8333, 0.4448], ["Si", 0.0, 0.3333, 0.4448], ["C", 1.0, 0.5, 0.4308], ["C", 0.1667, 0.8333, 0.4308], ["C", 0.0, 0.0, 0.4308], ["C", 0.1667, 0.3333, 0.4308], ["C", 0.3333, 0.6667, 0.4308], ["C", 0.3333, 0.1667, 0.4308], ["C", 0.5, 0.5, 0.4308], ["C", 0.6667, 0.8333, 0.4308], ["C", 0.5, 1.0, 0.4308], ["C", 0.6667, 0.3333, 0.4308], ["C", 0.8333, 0.6667, 0.4308], ["C", 0.8333, 0.1667, 0.4308], ["Si", 1.0, 0.5, 0.3884], ["Si", 0.1667, 0.8333, 0.3884], ["Si", 0.0, 0.0, 0.3884], ["Si", 0.1667, 0.3333, 0.3884], ["Si", 0.3333, 0.6667, 0.3884], ["Si", 0.3333, 0.1667, 0.3884], ["Si", 0.5, 0.5, 0.3884], ["Si", 0.6667, 0.8333, 0.3884], ["Si", 0.5, 1.0, 0.3884], ["Si", 0.6667, 0.3333, 0.3884], ["Si", 0.8333, 0.6667, 0.3884], ["Si", 0.8333, 0.1667, 0.3884], ["C", 0.1667, 0.6667, 0.3743], ["C", 0.3333, 0.0, 0.3743], ["C", 0.1667, 0.1667, 0.3743], ["C", 0.3333, 0.5, 0.3743], ["C", 0.5, 0.8333, 0.3743], ["C", 0.5, 0.3333, 0.3743], ["C", 0.6667, 0.6667, 0.3743], ["C", 0.8333, 0.0, 0.3743], ["C", 0.6667, 0.1667, 0.3743], ["C", 0.8333, 0.5, 0.3743], ["C", 0.0, 0.8333, 0.3743], ["C", 0.0, 0.3333, 0.3743], ["H", 0.1667, 0.6667, 0.3503], ["H", 0.3333, 0.0, 0.3503], ["H", 0.1667, 0.1667, 0.3503], ["H", 0.3333, 0.5, 0.3503], ["H", 0.5, 0.8333, 0.3503], ["H", 0.5, 0.3333, 0.3503], ["H", 0.6667, 0.6667, 0.3503], ["H", 0.8333, 0.0, 0.3503], ["H", 0.6667, 0.1667, 0.3503], ["H", 0.8333, 0.5, 0.3503], ["H", 0.0, 0.8333, 0.3503], ["H", 0.0, 0.3333, 0.3503], ["Si", 0.0002, 0.4975, 0.9983], ["Si", 0.1627, 0.8335, 0.0008], ["Si", 0.0055, 0.0011, 0.002], ["Si", 0.1691, 0.3312, 0.9981], ["Si", 0.3317, 0.6682, 0.9991], ["Si", 0.3355, 0.1655, 0.9999], ["Si", 0.5045, 0.4991, 0.9987], ["Si", 0.6736, 0.8346, 0.9999], ["Si", 0.4983, 0.9962, 0.9997], ["Si", 0.6681, 0.3313, 0.9998], ["Si", 0.8356, 0.6647, 0.9999], ["Si", 0.8331, 0.1611, 0.9991], ["C", 0.1661, 0.6662, 0.0136], ["C", 0.3334, 0.9983, 0.0141], ["C", 0.1718, 0.1695, 0.0146], ["C", 0.3358, 0.5013, 0.0118], ["C", 0.5017, 0.8315, 0.0132], ["C", 0.502, 0.3333, 0.0138], ["C", 0.6678, 0.6649, 0.0136], ["C", 0.8362, 0.9993, 0.0149], ["C", 0.6659, 0.1634, 0.0132], ["C", 0.8346, 0.4975, 0.0139], ["C", 0.9986, 0.831, 0.0151], ["C", 0.0016, 0.3308, 0.0126], ["Si", 0.1664, 0.6663, 0.0561], ["Si", 0.3335, 0.9999, 0.0564], ["Si", 0.1677, 0.1679, 0.0565], ["Si", 0.3338, 0.5002, 0.0556], ["Si", 0.5001, 0.8329, 0.0561], ["Si", 0.5004, 0.3337, 0.0562], ["Si", 0.6667, 0.6661, 0.0561], ["Si", 0.8337, 0.0001, 0.0566], ["Si", 0.6665, 0.1661, 0.056], ["Si", 0.8337, 0.4995, 0.0561], ["Si", 0.9994, 0.8325, 0.0569], ["Si", 0.0004, 0.3327, 0.0556], ["C", 0.1667, 0.5, 0.0704], ["C", 0.3333, 0.8333, 0.0704], ["C", 0.1667, 1.0, 0.0704], ["C", 0.3333, 0.3333, 0.0704], ["C", 0.5, 0.6667, 0.0704], ["C", 0.5, 0.1667, 0.0704], ["C", 0.6667, 0.5, 0.0704], ["C", 0.8333, 0.8333, 0.0704], ["C", 0.6667, 1.0, 0.0704], ["C", 0.8333, 0.3333, 0.0704], ["C", 0.0, 0.6667, 0.0704], ["C", 0.0, 0.1667, 0.0704], ["Si", 0.1667, 0.5, 0.1128], ["Si", 0.3333, 0.8333, 0.1128], ["Si", 0.1667, 1.0, 0.1128], ["Si", 0.3333, 0.3333, 0.1128], ["Si", 0.5, 0.6667, 0.1128], ["Si", 0.5, 0.1667, 0.1128], ["Si", 0.6667, 0.5, 0.1128], ["Si", 0.8333, 0.8333, 0.1128], ["Si", 0.6667, 1.0, 0.1128], ["Si", 0.8333, 0.3333, 0.1128], ["Si", 0.0, 0.6667, 0.1128], ["Si", 0.0, 0.1667, 0.1128], ["C", 0.1667, 0.6667, 0.127], ["C", 0.3333, 0.0, 0.127], ["C", 0.1667, 0.1667, 0.127], ["C", 0.3333, 0.5, 0.127], ["C", 0.5, 0.8333, 0.127], ["C", 0.5, 0.3333, 0.127], ["C", 0.6667, 0.6667, 0.127], ["C", 0.8333, 0.0, 0.127], ["C", 0.6667, 0.1667, 0.127], ["C", 0.8333, 0.5, 0.127], ["C", 0.0, 0.8333, 0.127], ["C", 0.0, 0.3333, 0.127], ["Si", 0.1667, 0.6667, 0.1693], ["Si", 0.3333, 0.0, 0.1693], ["Si", 0.1667, 0.1667, 0.1693], ["Si", 0.3333, 0.5, 0.1693], ["Si", 0.5, 0.8333, 0.1693], ["Si", 0.5, 0.3333, 0.1693], ["Si", 0.6667, 0.6667, 0.1693], ["Si", 0.8333, 0.0, 0.1693], ["Si", 0.6667, 0.1667, 0.1693], ["Si", 0.8333, 0.5, 0.1693], ["Si", 0.0, 0.8333, 0.1693], ["Si", 0.0, 0.3333, 0.1693], ["C", 1.0, 0.5, 0.1833], ["C", 0.1667, 0.8333, 0.1833], ["C", 0.0, 0.0, 0.1833], ["C", 0.1667, 0.3333, 0.1833], ["C", 0.3333, 0.6667, 0.1833], ["C", 0.3333, 0.1667, 0.1833], ["C", 0.5, 0.5, 0.1833], ["C", 0.6667, 0.8333, 0.1833], ["C", 0.5, 1.0, 0.1833], ["C", 0.6667, 0.3333, 0.1833], ["C", 0.8333, 0.6667, 0.1833], ["C", 0.8333, 0.1667, 0.1833], ["Si", 1.0, 0.5, 0.2257], ["Si", 0.1667, 0.8333, 0.2257], ["Si", 0.0, 0.0, 0.2257], ["Si", 0.1667, 0.3333, 0.2257], ["Si", 0.3333, 0.6667, 0.2257], ["Si", 0.3333, 0.1667, 0.2257], ["Si", 0.5, 0.5, 0.2257], ["Si", 0.6667, 0.8333, 0.2257], ["Si", 0.5, 1.0, 0.2257], ["Si", 0.6667, 0.3333, 0.2257], ["Si", 0.8333, 0.6667, 0.2257], ["Si", 0.8333, 0.1667, 0.2257], ["C", 0.1667, 0.6667, 0.2398], ["C", 0.3333, 0.0, 0.2398], ["C", 0.1667, 0.1667, 0.2398], ["C", 0.3333, 0.5, 0.2398], ["C", 0.5, 0.8333, 0.2398], ["C", 0.5, 0.3333, 0.2398], ["C", 0.6667, 0.6667, 0.2398], ["C", 0.8333, 0.0, 0.2398], ["C", 0.6667, 0.1667, 0.2398], ["C", 0.8333, 0.5, 0.2398], ["C", 0.0, 0.8333, 0.2398], ["C", 0.0, 0.3333, 0.2398], ["H", 0.1667, 0.6667, 0.2638], ["H", 0.3333, 0.0, 0.2638], ["H", 0.1667, 0.1667, 0.2638], ["H", 0.3333, 0.5, 0.2638], ["H", 0.5, 0.8333, 0.2638], ["H", 0.5, 0.3333, 0.2638], ["H", 0.6667, 0.6667, 0.2638], ["H", 0.8333, 0.0, 0.2638], ["H", 0.6667, 0.1667, 0.2638], ["H", 0.8333, 0.5, 0.2638], ["H", 0.0, 0.8333, 0.2638], ["H", 0.0, 0.3333, 0.2638], ["O", 0.3409, 0.6686, 0.6492], ["O", 0.1993, 0.0354, 0.7051], ["O", 0.9046, 0.1992, 0.9095], ["Nd", 0.5196, 0.6971, 0.9283], ["Nd", 0.6746, 0.7508, 0.7528], ["Hf", 0.4734, 0.652, 0.678], ["O", 0.0526, 0.2157, 0.7068], ["O", 0.8099, 0.9611, 0.7169], ["O", 0.1923, 0.184, 0.902], ["O", 0.4849, 0.1041, 0.71], ["O", 0.801, 0.2158, 0.7357], ["O", 0.2249, 0.6621, 0.8387], ["O", 0.6158, 0.5116, 0.8486], ["O", 0.707, 0.6616, 0.9083], ["O", 0.4771, 0.8423, 0.7691], ["O", 0.9111, 0.9968, 0.8573], ["Nd", 0.0164, 0.4063, 0.6861], ["Hf", 0.6589, 0.3504, 0.8698], ["O", 0.6664, 0.3306, 0.9628], ["O", 0.3256, 0.6816, 0.961], ["O", 0.8206, 0.445, 0.8382], ["Hf", 0.3321, 0.3735, 0.7788], ["O", 0.8315, 0.6555, 0.9635], ["Hf", 0.3339, 0.7007, 0.7378], ["O", 0.337, 0.4792, 0.9068], ["Hf", 0.2788, 0.8364, 0.8658], ["Nd", 0.6713, 0.0429, 0.6898], ["O", 0.8059, 0.4583, 0.7045], ["Hf", 0.699, 0.5067, 0.6756], ["O", 0.879, 0.1847, 0.8185], ["Nd", 0.645, 0.0329, 0.8016], ["O", 0.3342, 0.1518, 0.6515], ["O", 0.4842, 0.1222, 0.7779], ["O", 0.6679, 0.901, 0.8969], ["Nd", 0.0223, 0.7166, 0.7639], ["Nd", 0.3149, 0.3448, 0.8623], ["O", 0.4087, 0.5779, 0.7618], ["O", 0.2814, 0.5427, 0.7045], ["Nd", 0.0873, 0.4413, 0.9213], ["O", 0.5671, 0.4548, 0.7814], ["O", 0.4869, 0.9942, 0.6511], ["Hf", 0.7042, 0.5035, 0.9344], ["O", 0.1906, 0.6289, 0.7742], ["Nd", 0.0097, 0.0241, 0.81], ["Hf", 0.3222, 0.9851, 0.6768], ["Hf", 0.9324, 0.1429, 0.7438], ["O", 0.166, 0.8391, 0.6511], ["O", 0.264, 0.2087, 0.8116], ["Hf", 0.3279, 0.2994, 0.9334], ["O", 0.6863, 0.8384, 0.9633], ["O", 0.1926, 0.6978, 0.9028], ["O", 0.3409, 0.169, 0.9634], ["O", 0.8444, 0.48, 0.7789], ["Nd", 0.0319, 0.4362, 0.8159], ["O", 0.0105, 0.0211, 0.6495], ["O", 0.8358, 0.1861, 0.6525], ["O", 0.4009, 0.9625, 0.9012], ["O", 0.1874, 0.9349, 0.8451], ["Nd", 0.8999, 0.988, 0.9283], ["O", 0.8535, 0.7408, 0.8029], ["O", 0.5161, 0.3468, 0.9064], ["O", 0.1848, 0.3342, 0.9608], ["Nd", 0.2767, 0.2855, 0.6905], ["Hf", 0.3751, 0.6942, 0.8061], ["O", 0.582, 0.5611, 0.7034], ["O", 0.1584, 0.8414, 0.964], ["O", 0.3083, 0.4819, 0.8154], ["Hf", 0.3498, 0.0727, 0.8168], ["O", 0.8717, 0.7416, 0.7336], ["O", 0.1849, 0.9623, 0.7785], ["O", 0.2539, 0.8342, 0.7237], ["Hf", 0.879, 0.1659, 0.8658], ["Hf", 0.731, 0.5313, 0.811], ["O", 0.8313, 0.6763, 0.6508], ["O", 0.0719, 0.346, 0.8611], ["O", 0.3598, 0.2561, 0.7431], ["O", 0.1083, 0.266, 0.7708], ["O", 0.0232, 0.0069, 0.9664], ["Nd", 0.6589, 0.3396, 0.7453], ["O", 0.4218, 0.9254, 0.8283], ["O", 0.4836, 0.9807, 0.9622], ["O", 0.6492, 0.8232, 0.6531], ["Nd", 0.7069, 0.7664, 0.8617], ["O", 0.7937, 0.4213, 0.9066], ["O", 0.1706, 0.3488, 0.6511], ["Nd", 0.6629, 0.148, 0.927], ["O", 0.5002, 0.499, 0.6502], ["O", 0.9941, 0.5165, 0.6484], ["Hf", 0.2974, 0.8367, 0.9377], ["O", 0.5127, 0.4942, 0.9606], ["O", 0.6975, 0.1803, 0.8685], ["Hf", 0.3267, 0.0503, 0.7439], ["O", 0.5163, 0.8009, 0.7099], ["O", 0.8218, 0.1431, 0.9629], ["O", 0.4762, 0.219, 0.8454], ["O", 0.8258, 0.9836, 0.7756], ["O", 0.6519, 0.3383, 0.65], ["Nd", 0.9454, 0.8855, 0.6894], ["O", 0.0051, 0.4975, 0.9622], ["O", 0.5817, 0.7865, 0.8193]]}, "structure_after_r2scan": {"lattice_angstrom": [[9.228, 5.328, 0.0], [-9.228, 5.328, 0.0], [0.0, 0.0, 44.625]], "sites_fractional": [["Si", 0.9981, 0.5047, 0.614], ["Si", 0.1641, 0.8331, 0.6143], ["Si", 0.9997, 0.0049, 0.6143], ["Si", 0.1674, 0.3356, 0.6149], ["Si", 0.3316, 0.6678, 0.613], ["Si", 0.3339, 0.1686, 0.6135], ["Si", 0.4972, 0.4983, 0.6129], ["Si", 0.663, 0.8318, 0.6155], ["Si", 0.5026, 0.0, 0.6129], ["Si", 0.6653, 0.3364, 0.6143], ["Si", 0.8321, 0.6675, 0.6145], ["Si", 0.8333, 0.1695, 0.6163], ["C", 0.1659, 0.6692, 0.5999], ["C", 0.3334, 0.0004, 0.6006], ["C", 0.1679, 0.1692, 0.6002], ["C", 0.3322, 0.501, 0.5996], ["C", 0.5001, 0.8337, 0.5996], ["C", 0.4987, 0.3332, 0.5996], ["C", 0.6657, 0.6673, 0.6008], ["C", 0.8299, 0.0006, 0.6014], ["C", 0.6675, 0.1696, 0.6009], ["C", 0.8311, 0.5019, 0.5999], ["C", 0.9986, 0.8348, 0.6008], ["C", 0.9993, 0.3352, 0.6012], ["Si", 0.1665, 0.6671, 0.5577], ["Si", 0.3331, 0.9998, 0.5577], ["Si", 0.1671, 0.1674, 0.5578], ["Si", 0.3328, 0.4998, 0.5576], ["Si", 0.5005, 0.8334, 0.5575], ["Si", 0.4996, 0.3331, 0.5575], ["Si", 0.6668, 0.6671, 0.558], ["Si", 0.8321, 1.0, 0.5584], ["Si", 0.6673, 0.1674, 0.5581], ["Si", 0.8327, 0.5003, 0.5578], ["Si", 0.9995, 0.8331, 0.558], ["Si", 0.9997, 0.3333, 0.5584], ["C", 0.1667, 0.5, 0.5437], ["C", 0.3333, 0.8333, 0.5437], ["C", 0.1667, 1.0, 0.5437], ["C", 0.3333, 0.3333, 0.5437], ["C", 0.5, 0.6667, 0.5437], ["C", 0.5, 0.1667, 0.5437], ["C", 0.6667, 0.5, 0.5437], ["C", 0.8333, 0.8333, 0.5437], ["C", 0.6667, 1.0, 0.5437], ["C", 0.8333, 0.3333, 0.5437], ["C", 0.0, 0.6667, 0.5437], ["C", 0.0, 0.1667, 0.5437], ["Si", 0.1667, 0.5, 0.5013], ["Si", 0.3333, 0.8333, 0.5013], ["Si", 0.1667, 1.0, 0.5013], ["Si", 0.3333, 0.3333, 0.5013], ["Si", 0.5, 0.6667, 0.5013], ["Si", 0.5, 0.1667, 0.5013], ["Si", 0.6667, 0.5, 0.5013], ["Si", 0.8333, 0.8333, 0.5013], ["Si", 0.6667, 1.0, 0.5013], ["Si", 0.8333, 0.3333, 0.5013], ["Si", 0.0, 0.6667, 0.5013], ["Si", 0.0, 0.1667, 0.5013], ["C", 0.1667, 0.6667, 0.4871], ["C", 0.3333, 0.0, 0.4871], ["C", 0.1667, 0.1667, 0.4871], ["C", 0.3333, 0.5, 0.4871], ["C", 0.5, 0.8333, 0.4871], ["C", 0.5, 0.3333, 0.4871], ["C", 0.6667, 0.6667, 0.4871], ["C", 0.8333, 0.0, 0.4871], ["C", 0.6667, 0.1667, 0.4871], ["C", 0.8333, 0.5, 0.4871], ["C", 0.0, 0.8333, 0.4871], ["C", 0.0, 0.3333, 0.4871], ["Si", 0.1667, 0.6667, 0.4448], ["Si", 0.3333, 0.0, 0.4448], ["Si", 0.1667, 0.1667, 0.4448], ["Si", 0.3333, 0.5, 0.4448], ["Si", 0.5, 0.8333, 0.4448], ["Si", 0.5, 0.3333, 0.4448], ["Si", 0.6667, 0.6667, 0.4448], ["Si", 0.8333, 0.0, 0.4448], ["Si", 0.6667, 0.1667, 0.4448], ["Si", 0.8333, 0.5, 0.4448], ["Si", 0.0, 0.8333, 0.4448], ["Si", 0.0, 0.3333, 0.4448], ["C", 1.0, 0.5, 0.4308], ["C", 0.1667, 0.8333, 0.4308], ["C", 0.0, 0.0, 0.4308], ["C", 0.1667, 0.3333, 0.4308], ["C", 0.3333, 0.6667, 0.4308], ["C", 0.3333, 0.1667, 0.4308], ["C", 0.5, 0.5, 0.4308], ["C", 0.6667, 0.8333, 0.4308], ["C", 0.5, 1.0, 0.4308], ["C", 0.6667, 0.3333, 0.4308], ["C", 0.8333, 0.6667, 0.4308], ["C", 0.8333, 0.1667, 0.4308], ["Si", 1.0, 0.5, 0.3884], ["Si", 0.1667, 0.8333, 0.3884], ["Si", 0.0, 0.0, 0.3884], ["Si", 0.1667, 0.3333, 0.3884], ["Si", 0.3333, 0.6667, 0.3884], ["Si", 0.3333, 0.1667, 0.3884], ["Si", 0.5, 0.5, 0.3884], ["Si", 0.6667, 0.8333, 0.3884], ["Si", 0.5, 1.0, 0.3884], ["Si", 0.6667, 0.3333, 0.3884], ["Si", 0.8333, 0.6667, 0.3884], ["Si", 0.8333, 0.1667, 0.3884], ["C", 0.1667, 0.6667, 0.3743], ["C", 0.3333, 0.0, 0.3743], ["C", 0.1667, 0.1667, 0.3743], ["C", 0.3333, 0.5, 0.3743], ["C", 0.5, 0.8333, 0.3743], ["C", 0.5, 0.3333, 0.3743], ["C", 0.6667, 0.6667, 0.3743], ["C", 0.8333, 0.0, 0.3743], ["C", 0.6667, 0.1667, 0.3743], ["C", 0.8333, 0.5, 0.3743], ["C", 0.0, 0.8333, 0.3743], ["C", 0.0, 0.3333, 0.3743], ["H", 0.1667, 0.6667, 0.3503], ["H", 0.3333, 0.0, 0.3503], ["H", 0.1667, 0.1667, 0.3503], ["H", 0.3333, 0.5, 0.3503], ["H", 0.5, 0.8333, 0.3503], ["H", 0.5, 0.3333, 0.3503], ["H", 0.6667, 0.6667, 0.3503], ["H", 0.8333, 0.0, 0.3503], ["H", 0.6667, 0.1667, 0.3503], ["H", 0.8333, 0.5, 0.3503], ["H", 0.0, 0.8333, 0.3503], ["H", 0.0, 0.3333, 0.3503], ["Si", 0.0026, 0.4969, 0.9977], ["Si", 0.1635, 0.8322, 0.0009], ["Si", 0.0058, 0.0012, 0.0013], ["Si", 0.1695, 0.3308, 0.9978], ["Si", 0.3339, 0.6697, 0.0003], ["Si", 0.3359, 0.1645, 0.0005], ["Si", 0.5035, 0.4985, 0.9989], ["Si", 0.6678, 0.8321, 0.9997], ["Si", 0.5001, 0.9978, 0.0009], ["Si", 0.669, 0.3336, 0.0001], ["Si", 0.8366, 0.6667, 0.0007], ["Si", 0.8326, 0.1609, 0.9992], ["C", 0.166, 0.6652, 0.0137], ["C", 0.3335, 0.9977, 0.0144], ["C", 0.1714, 0.1689, 0.0143], ["C", 0.3355, 0.5005, 0.0119], ["C", 0.502, 0.8329, 0.0143], ["C", 0.5022, 0.3334, 0.0139], ["C", 0.6672, 0.6649, 0.0136], ["C", 0.8347, 0.9973, 0.0141], ["C", 0.6673, 0.1658, 0.0135], ["C", 0.8368, 0.499, 0.0135], ["C", 0.0001, 0.8325, 0.0151], ["C", 0.0018, 0.3298, 0.0124], ["Si", 0.166, 0.666, 0.0561], ["Si", 0.3332, 0.9996, 0.0566], ["Si", 0.1675, 0.1676, 0.0564], ["Si", 0.3336, 0.4999, 0.0556], ["Si", 0.5004, 0.8332, 0.0565], ["Si", 0.5005, 0.3337, 0.0563], ["Si", 0.6664, 0.6661, 0.0561], ["Si", 0.8334, 0.9994, 0.0563], ["Si", 0.6668, 0.1666, 0.0562], ["Si", 0.8343, 0.4996, 0.056], ["Si", 0.9998, 0.8329, 0.0568], ["Si", 0.0004, 0.3325, 0.0554], ["C", 0.1667, 0.5, 0.0704], ["C", 0.3333, 0.8333, 0.0704], ["C", 0.1667, 1.0, 0.0704], ["C", 0.3333, 0.3333, 0.0704], ["C", 0.5, 0.6667, 0.0704], ["C", 0.5, 0.1667, 0.0704], ["C", 0.6667, 0.5, 0.0704], ["C", 0.8333, 0.8333, 0.0704], ["C", 0.6667, 1.0, 0.0704], ["C", 0.8333, 0.3333, 0.0704], ["C", 0.0, 0.6667, 0.0704], ["C", 0.0, 0.1667, 0.0704], ["Si", 0.1667, 0.5, 0.1128], ["Si", 0.3333, 0.8333, 0.1128], ["Si", 0.1667, 1.0, 0.1128], ["Si", 0.3333, 0.3333, 0.1128], ["Si", 0.5, 0.6667, 0.1128], ["Si", 0.5, 0.1667, 0.1128], ["Si", 0.6667, 0.5, 0.1128], ["Si", 0.8333, 0.8333, 0.1128], ["Si", 0.6667, 1.0, 0.1128], ["Si", 0.8333, 0.3333, 0.1128], ["Si", 0.0, 0.6667, 0.1128], ["Si", 0.0, 0.1667, 0.1128], ["C", 0.1667, 0.6667, 0.127], ["C", 0.3333, 0.0, 0.127], ["C", 0.1667, 0.1667, 0.127], ["C", 0.3333, 0.5, 0.127], ["C", 0.5, 0.8333, 0.127], ["C", 0.5, 0.3333, 0.127], ["C", 0.6667, 0.6667, 0.127], ["C", 0.8333, 0.0, 0.127], ["C", 0.6667, 0.1667, 0.127], ["C", 0.8333, 0.5, 0.127], ["C", 0.0, 0.8333, 0.127], ["C", 0.0, 0.3333, 0.127], ["Si", 0.1667, 0.6667, 0.1693], ["Si", 0.3333, 0.0, 0.1693], ["Si", 0.1667, 0.1667, 0.1693], ["Si", 0.3333, 0.5, 0.1693], ["Si", 0.5, 0.8333, 0.1693], ["Si", 0.5, 0.3333, 0.1693], ["Si", 0.6667, 0.6667, 0.1693], ["Si", 0.8333, 0.0, 0.1693], ["Si", 0.6667, 0.1667, 0.1693], ["Si", 0.8333, 0.5, 0.1693], ["Si", 0.0, 0.8333, 0.1693], ["Si", 0.0, 0.3333, 0.1693], ["C", 1.0, 0.5, 0.1833], ["C", 0.1667, 0.8333, 0.1833], ["C", 0.0, 0.0, 0.1833], ["C", 0.1667, 0.3333, 0.1833], ["C", 0.3333, 0.6667, 0.1833], ["C", 0.3333, 0.1667, 0.1833], ["C", 0.5, 0.5, 0.1833], ["C", 0.6667, 0.8333, 0.1833], ["C", 0.5, 1.0, 0.1833], ["C", 0.6667, 0.3333, 0.1833], ["C", 0.8333, 0.6667, 0.1833], ["C", 0.8333, 0.1667, 0.1833], ["Si", 1.0, 0.5, 0.2257], ["Si", 0.1667, 0.8333, 0.2257], ["Si", 0.0, 0.0, 0.2257], ["Si", 0.1667, 0.3333, 0.2257], ["Si", 0.3333, 0.6667, 0.2257], ["Si", 0.3333, 0.1667, 0.2257], ["Si", 0.5, 0.5, 0.2257], ["Si", 0.6667, 0.8333, 0.2257], ["Si", 0.5, 1.0, 0.2257], ["Si", 0.6667, 0.3333, 0.2257], ["Si", 0.8333, 0.6667, 0.2257], ["Si", 0.8333, 0.1667, 0.2257], ["C", 0.1667, 0.6667, 0.2398], ["C", 0.3333, 0.0, 0.2398], ["C", 0.1667, 0.1667, 0.2398], ["C", 0.3333, 0.5, 0.2398], ["C", 0.5, 0.8333, 0.2398], ["C", 0.5, 0.3333, 0.2398], ["C", 0.6667, 0.6667, 0.2398], ["C", 0.8333, 0.0, 0.2398], ["C", 0.6667, 0.1667, 0.2398], ["C", 0.8333, 0.5, 0.2398], ["C", 0.0, 0.8333, 0.2398], ["C", 0.0, 0.3333, 0.2398], ["H", 0.1667, 0.6667, 0.2638], ["H", 0.3333, 0.0, 0.2638], ["H", 0.1667, 0.1667, 0.2638], ["H", 0.3333, 0.5, 0.2638], ["H", 0.5, 0.8333, 0.2638], ["H", 0.5, 0.3333, 0.2638], ["H", 0.6667, 0.6667, 0.2638], ["H", 0.8333, 0.0, 0.2638], ["H", 0.6667, 0.1667, 0.2638], ["H", 0.8333, 0.5, 0.2638], ["H", 0.0, 0.8333, 0.2638], ["H", 0.0, 0.3333, 0.2638], ["O", 0.3388, 0.6699, 0.6496], ["O", 0.2097, 0.0186, 0.7042], ["O", 0.8908, 0.1626, 0.9082], ["Nd", 0.4864, 0.6718, 0.927], ["Nd", 0.6751, 0.7103, 0.7452], ["Hf", 0.4646, 0.6333, 0.6756], ["O", 0.0589, 0.2109, 0.709], ["O", 0.8257, 0.9298, 0.7142], ["O", 0.2079, 0.1683, 0.9005], ["O", 0.4818, 0.0569, 0.7098], ["O", 0.7678, 0.1427, 0.7428], ["O", 0.2809, 0.6684, 0.8378], ["O", 0.643, 0.5267, 0.8482], ["O", 0.7123, 0.687, 0.9106], ["O", 0.457, 0.7985, 0.7689], ["O", 0.8936, 0.9806, 0.8519], ["Nd", 0.0108, 0.3752, 0.6823], ["Hf", 0.6816, 0.3694, 0.8715], ["O", 0.6694, 0.3389, 0.9629], ["O", 0.3375, 0.6895, 0.9631], ["O", 0.8415, 0.4544, 0.839], ["Hf", 0.3288, 0.3242, 0.7791], ["O", 0.8354, 0.666, 0.9641], ["Hf", 0.3221, 0.6586, 0.7379], ["O", 0.3251, 0.4542, 0.9059], ["Hf", 0.3723, 0.8435, 0.8687], ["Nd", 0.67, 0.0066, 0.6895], ["O", 0.8027, 0.3978, 0.7065], ["Hf", 0.7244, 0.5006, 0.6819], ["O", 0.8535, 0.185, 0.8171], ["Nd", 0.6517, 0.9928, 0.7937], ["O", 0.3425, 0.1646, 0.6515], ["O", 0.4777, 0.0787, 0.778], ["O", 0.5708, 0.8383, 0.8879], ["Nd", 0.0088, 0.6679, 0.7567], ["Nd", 0.3234, 0.3219, 0.8622], ["O", 0.4025, 0.5322, 0.7609], ["O", 0.277, 0.5148, 0.7023], ["Nd", 0.0852, 0.4213, 0.9209], ["O", 0.5594, 0.4045, 0.7835], ["O", 0.5037, 0.9958, 0.6504], ["Hf", 0.7058, 0.5184, 0.9353], ["O", 0.1717, 0.5762, 0.7728], ["Nd", 0.0185, 0.9806, 0.8059], ["Hf", 0.3422, 0.0001, 0.673], ["Hf", 0.9301, 0.1031, 0.7435], ["O", 0.1691, 0.8438, 0.6518], ["O", 0.2665, 0.1633, 0.8126], ["Hf", 0.3274, 0.288, 0.9329], ["O", 0.6639, 0.8293, 0.9627], ["O", 0.2629, 0.6951, 0.9059], ["O", 0.3434, 0.1656, 0.964], ["O", 0.8408, 0.4441, 0.7788], ["Nd", 0.0248, 0.4252, 0.8162], ["O", 0.0028, 0.0162, 0.65], ["O", 0.8309, 0.1734, 0.6535], ["O", 0.4178, 0.9835, 0.9051], ["O", 0.2497, 0.9177, 0.8478], ["Nd", 0.8651, 0.9584, 0.9327], ["O", 0.8604, 0.7096, 0.7931], ["O", 0.5267, 0.3562, 0.9067], ["O", 0.1857, 0.3321, 0.9601], ["Nd", 0.2856, 0.2829, 0.6927], ["Hf", 0.383, 0.6428, 0.8036], ["O", 0.5633, 0.511, 0.7041], ["O", 0.1603, 0.8365, 0.9641], ["O", 0.3016, 0.4318, 0.8153], ["Hf", 0.394, 0.0708, 0.822], ["O", 0.8508, 0.6716, 0.7201], ["O", 0.1481, 0.9102, 0.7719], ["O", 0.233, 0.785, 0.7269], ["Hf", 0.8696, 0.1577, 0.8631], ["Hf", 0.7362, 0.5137, 0.809], ["O", 0.8304, 0.6679, 0.6523], ["O", 0.057, 0.3371, 0.8619], ["O", 0.3676, 0.2204, 0.7428], ["O", 0.1027, 0.1985, 0.7722], ["O", 0.0222, 0.0089, 0.9654], ["Nd", 0.6497, 0.2884, 0.7474], ["O", 0.5113, 0.9733, 0.8351], ["O", 0.4914, 0.9892, 0.9635], ["O", 0.6425, 0.8169, 0.6531], ["Nd", 0.6964, 0.7594, 0.861], ["O", 0.8087, 0.4461, 0.9086], ["O", 0.1732, 0.3397, 0.6515], ["Nd", 0.665, 0.1633, 0.9291], ["O", 0.493, 0.493, 0.6499], ["O", 0.9941, 0.5184, 0.6499], ["Hf", 0.3121, 0.8469, 0.9391], ["O", 0.5106, 0.4927, 0.9605], ["O", 0.7071, 0.1971, 0.875], ["Hf", 0.3157, 0.0038, 0.7438], ["O", 0.5227, 0.7671, 0.7118], ["O", 0.8183, 0.1415, 0.9629], ["O", 0.4939, 0.2399, 0.8474], ["O", 0.8285, 0.9381, 0.7738], ["O", 0.6606, 0.3484, 0.6509], ["Nd", 0.9742, 0.8696, 0.6859], ["O", 0.0116, 0.4908, 0.9614], ["O", 0.5882, 0.7518, 0.815]]}, "definitions": "The barrier for holes is the channel's valence edge less the insulator's, and that for electrons is the insulator's conduction edge less the channel's. By our own rule, the glass's valence edge passes over one filled level for every 20 anions, which in oxides usually puts it 0.2 to 0.7 eV under the highest, and with nitrogen can put it further. Its conduction edge passes over up to as many empty levels that are spread over fewer than ten atoms.", "run_times": ["r²SCAN and HSE06 on the channel's crystal in our DFT code (8 atoms): 8 s on 16 vCPUs (Intel Xeon).", "melt, quench and vibrations of the glass with PET-MAD, 6 runs (99 atoms): 936 to 2,551 s each on 4 vCPUs (AMD EPYC, Intel Xeon).", "r²SCAN relaxation of the glass in our DFT code, 6 runs (99 atoms): 188 to 785 s each on 16 vCPUs (AMD EPYC, Intel Xeon).", "levels of the glass in our DFT code, once with HSE06 and twice with dielectric-dependent PBE0, 6 runs (99 atoms): 411 to 823 s each on 16 vCPUs (AMD EPYC, Intel Xeon).", "melt and quench of the insulator on the channel with PET-MAD, 10 runs (268 atoms): 1,290 to 2,405 s each on 16 vCPUs (AMD EPYC).", "r²SCAN relaxation of the stack in our DFT code, 10 runs (364 atoms): 266 to 1,023 s each on 16 vCPUs (AMD EPYC, Intel Xeon)."]}